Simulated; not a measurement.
{"film": "amorphous In–Zn oxide (In:Zn = 1:1)", "defect": "an added O₂ molecule", "series": "O₂ molecules in amorphous In–Zn oxide (In:Zn = 1:1), from site to site", "method": "Plane-wave PAW DFT in our DFT code, at the one k-point (¼, ¼, ¼) and at the film's own fixed lattice. r²SCAN found the structures, with the middle of a smooth cutoff at 330 eV in the searches and then at 540 eV. HSE06, DD-PBE0 and HISS are single points at those structures, at 510 eV. DD-PBE0 has 1/ε∞ = 0.248 of exact exchange, by the film's calculated ε∞, and HISS is a double range-separated hybrid. An even number of electrons was relaxed without spin, and then tested for a lower magnetic state in r²SCAN, but not in the hybrids. \"HSE06, relaxed\" is no single point, but has each structure converged again in HSE06. At each charge DFT relaxed starting structures about the site. Where a first round of those gave a form of the wanted sort, with an even number of electrons, a learned potential proposed more. The lowest form of that sort was taken, which needn't be the lowest in the cell. Where hops were searched, it then settled, step by step, into any lower minimum that it reaches with its charge kept, either over less than 0.2 eV or, if that minimum is no hop away, by a way no higher than its lowest hop. The film wasn't annealed about it. The two added O stay bonded: as a molecule at 0, a superoxide at −1 and a peroxide at −2. Unlike other even forms, the molecule was relaxed with spin, as a triplet, and has to keep at least 1.4 of its spin of 2 on its own atoms. Two separate added O may lie lower, and so may the charge −4, as two oxide ions. The first starts lay within about 3.5 Å of the chosen O, and were followed wherever they relaxed to. No dispersion correction was added, which would lower a molecule's energy in the film. Its turning and rattling are treated as harmonic vibrations, which is crude in a wide void. A formation energy has the Fermi level at the same method's conduction edge, counts O from ½O₂ at rest, and has Kumagai and Oba's correction for a charge's images. A level (q/q′) is the Fermi level at which those charges' lowest forms tie. Unless they say otherwise, levels are counted from the same method's conduction edge in the perfect cell, with its atoms at rest, so a positive one is in the band. The valence edge is that cell's highest filled level, and a level under it means that the holes would rather be in the band. Two charges' forms may lie at different places, and what is calculated from both then includes the energy of that move. The edges are from a 2×2×2 mesh through Γ. Electrons that spread over more than a quarter of the atoms are the band's, and give no value. Atoms' charges and spins, lengths and harmonic wavenumbers are r²SCAN's, the last with all but the defect's own atoms held. A free energy adds the ideal gases, those atoms' modes and an O₂'s spin states, less the chosen O's three modes for each O of the film that those atoms include or replace, and no other change in the film's vibrations or edges. To see whether the glass itself had relaxed, each of r²SCAN's forms was undone and relaxed, which can miss a gain. A form one hop away wasn't, and may include one. It's the end of a hop that was recorded, and others may end lower. In, Ga and Zn count as bonded to O, F or N within 2.65, 2.35 and 2.5 Å, and to Cl within 0.35 more. Two anions are bonded within 2.1 Å, or 2.3 with Cl. A metal's count of O leaves out an added O₂. Its bond to O is broken or made if it passes that length by 0.15 Å on both sides. Coordinates are in Å from the middle of the defect's anions, or from the O that has most of a lone hole, as are a form's distances to the chosen site and to other forms. The film's change leaves out any atom that is added or taken out, with its bonds.", "film's_making": "The film is modelled by 7 cubic, periodic and stoichiometric cells of 162 atoms, with no surface and no hydrogen of their own. A learned potential cooled each from a melt, at 10 K/ps from 1,900 to 700 K, at no pressure. 5 more of this film's cells were dropped for beginning to crystallise. r²SCAN relaxed the cells to zero pressure, though a cube keeps a shear stress of about 1 GPa, and aged them: it put a vacancy (neutral, and +2) or a proton at each O, or a hydride beside each metal atom, relaxed, undid that and relaxed again, and kept any form that was over 0.04 eV lower with no O–O or metal–metal bond. A wider search can still find lower ones. A sputtered or ALD film isn't made so, and its structure may differ.", "known_errors": "At 30 sites of ten such defects in three compositions, r²SCAN's search was repeated with up to twice the starts and other random shakes. Of their 55 forms, 51 kept their energy within 0.05 eV. The other four differed by 0.3 to 0.5 eV (20 to 35% of r²SCAN's mean gap), two each way, so a search can miss a lower form. In cells four times as large, relaxed again in r²SCAN at the lower cutoff and with no new search, 55 formation energies moved by 0.13 eV, and 39 levels by 0.12 (root mean squares; both about 9% of that gap). Those of charged added O, of two holes and of two trapped electrons moved by up to 0.5. At the same structures, 16 r²SCAN levels differed in VASP by 0.04 eV, and 47 formation energies by 0.08 (root mean squares; 3 and 6% of that gap). From each method's conduction edge, 27 two-electron levels of added O, and of N, F or Cl in an O's place, lay on average 0.60 eV higher in r²SCAN than in the RPA with G₀W₀'s edge, and 0.42 higher in HSE06 (20 and 14% of G₀W₀'s gap). DD-PBE0's and HISS's differed from the RPA's by 2 and 4% of it (root mean squares).", "lab_check": "No energy or level of this defect in an amorphous film was compared with a measurement, so those and their trends with composition are unchecked. We found no sound measured energy of a peroxide of In, Ga or Zn. In crystals, the enthalpies of making Li₂O₂, SrO₂ and BaO₂ from their metals' oxides and O₂ were compared with measured ones, at 298 K and with r²SCAN's harmonic modes. HSE06's were too high by 0.29 eV for each added O (a root mean square; 49% of their size), which misses our bar of 0.2 eV, DD-PBE0's by 49%, HISS's by 41% and r²SCAN's by 27%. HSE06's changes between metals were off by 17% of the measured changes, within our bar of 50%. HSE06's gap of amorphous InGaZnO₄ is 21% under measured ones, and DD-PBE0's and HISS's are 8 to 9% over.", "cell": {"atoms": "In36 Zn36 O90", "side_Å": 12.78, "film's_density_g/cm³": 6.32}, "site": "cell 6, site 138, an O that was chosen beside its cell's widest void", "cell's_gap_eV": {"r²SCAN": 0.87, "HSE06": 1.94, "DD-PBE0": 2.61, "HISS": 2.83, "HSE06, relaxed": 2.01}, "calculated_static_permittivity_in_the_correction": 14.6, "charges": [{"charge": "0", "starting_structures": "28, of which 4 shared their charge with a band, or had another spin on the molecule", "it_is": "a triplet O₂ molecule", "bonds": ["O–O at 1.227 Å"], "its_anions": [{"atom": "O", "its_metals_(and_how_many_O_each_has)": "Zn at 2.39 Å (4 O)", "Bader_charge_e": -0.12, "spin": 0.85}, {"atom": "O", "its_metals_(and_how_many_O_each_has)": "Zn at 2.46 Å (4 O)", "Bader_charge_e": -0.14, "spin": 0.81}], "from_the_chosen_site_Å": 2.23, "film's_change": {"furthest_move": "O by 0.37 Å"}, "atoms_within_3.5_Å_xyz": "O 0.41 0.01 -0.46; O -0.41 -0.01 0.46; Zn -1.09 0.34 -2.29; O 2.08 -0.21 1.51; Zn -1.70 -2.08 0.12; O -0.25 2.21 -1.52; O 0.14 -2.72 0.24; Zn 2.92 -0.02 -0.23; Zn -1.18 2.72 0.10; Zn 0.87 -2.39 -1.60; O -1.44 1.76 1.99; O -2.13 -1.31 -1.78; O 0.42 -0.87 -2.93; In 1.18 -1.97 2.15; O 1.90 2.55 0.64; O -2.57 -1.16 1.65; In 1.51 1.64 2.52; O 2.74 -1.80 -1.10", "its_own_atoms'_wavenumbers_cm⁻¹": [1406, 242, 198, 193, 153, 130], "formation_energy_eV": {"r²SCAN": 0.86, "HSE06": 1.46, "DD-PBE0": 1.45, "HISS": 1.43, "HSE06, relaxed": 1.42}, "to_add_for_a_free_energy_eV": {"against": "0.2 bar of O₂", "100 °C": 0.65, "250 °C": 0.89}}, {"charge": "−1", "starting_structures": "14", "it_is": "a superoxide ion", "bonds": ["O–O at 1.331 Å"], "its_anions": [{"atom": "O", "its_metals_(and_how_many_O_each_has)": "Zn at 2.11 Å (4 O), Zn at 2.46 Å (4 O)", "Bader_charge_e": -0.42, "spin": 0.43}, {"atom": "O", "its_metals_(and_how_many_O_each_has)": "Zn at 2.15 Å (4 O), In at 2.61 Å (5 O)", "Bader_charge_e": -0.44, "spin": 0.43}], "from_the_chosen_site_Å": 2.22, "film's_change": {"furthest_move": "O by 0.43 Å"}, "its_own_atoms'_wavenumbers_cm⁻¹": [1149, 379, 281, 234, 223, 167], "highest_filled_Kohn–Sham_level,_where_it's_over_the_valence_edge_and_lies_at_the_defect,_from_the_conduction_edge_eV": {"r²SCAN": -0.3, "HSE06": -1.52, "DD-PBE0": -2.2, "HISS": -2.54, "HSE06, relaxed": -1.47}, "formation_energy_eV": {"r²SCAN": 0.55, "HSE06": 0.84, "DD-PBE0": 0.53, "HISS": 0.3, "HSE06, relaxed": 0.78}, "of_which_the_images'_correction_in_r²SCAN_eV": 0.09, "to_add_for_a_free_energy_eV": {"against": "0.2 bar of O₂", "100 °C": 0.7}}, {"charge": "−2", "starting_structures": "40", "it_is": "a peroxide ion", "bonds": ["O–O at 1.490 Å"], "its_anions": [{"atom": "O", "its_metals_(and_how_many_O_each_has)": "Zn at 2.19 Å (4 O), Zn at 2.27 Å (4 O), Zn at 2.29 Å (4 O)", "Bader_charge_e": -0.69}, {"atom": "O", "its_metals_(and_how_many_O_each_has)": "In at 2.22 Å (5 O), In at 2.22 Å (4 O), In at 2.35 Å (6 O)", "Bader_charge_e": -0.75}], "from_the_chosen_site_Å": 2.02, "film's_change": {"furthest_move": "O by 1.63 Å", "move_over_0.5_Å": "7 O, 5 Zn and 2 In", "bonds_broken": "4 In–O and 5 Zn–O", "bonds_made": "4 In–O and 6 Zn–O"}, "atoms_within_3.5_Å_xyz": "O -0.38 0.06 -0.64; O 0.38 -0.06 0.64; Zn -1.38 -1.88 -0.77; Zn -0.92 2.29 -0.67; In -1.28 -0.14 2.30; O -1.45 1.77 1.31; In 1.29 -2.04 1.09; In 1.55 1.57 1.59; O -2.43 -1.34 0.89; O 0.40 -2.80 -0.81; Zn -0.74 0.27 -2.87; O 0.06 2.13 -2.43; O 2.92 -1.38 -0.14; O 2.10 2.47 -0.27; O -0.31 -2.17 2.46; O 0.76 0.57 3.26", "its_own_atoms'_wavenumbers_cm⁻¹": [828, 459, 335, 288, 257, 205], "highest_filled_Kohn–Sham_level,_where_it's_over_the_valence_edge_and_lies_at_the_defect,_from_the_conduction_edge_eV": {"HSE06, relaxed": -1.66}, "formation_energy_eV": {"r²SCAN": 0.36, "HSE06": 0.58, "DD-PBE0": -0.04, "HISS": -0.22, "HSE06, relaxed": 0.43}, "of_which_the_images'_correction_in_r²SCAN_eV": 0.25, "to_add_for_a_free_energy_eV": {"against": "0.2 bar of O₂"}}], "between_the_charges'_forms_in_r²SCAN_Å": {"0 and −1": 0.2, "0 and −2": 0.9, "−1 and −2": 0.8}, "levels_from_the_conduction_edge_eV": {"(0/−2)": {"r²SCAN": -0.25, "HSE06": -0.44, "DD-PBE0": -0.75, "HISS": -0.82, "HSE06, relaxed": -0.5}, "(0/−1)": {"r²SCAN": -0.31, "HSE06": -0.62, "DD-PBE0": -0.93, "HISS": -1.13, "HSE06, relaxed": -0.64}, "(−1/−2)": {"r²SCAN": -0.2, "HSE06": -0.26, "DD-PBE0": -0.56, "HISS": -0.51, "HSE06, relaxed": -0.36}}, "correlation_energy_U,_the_second_electron's_level_less_the_first's_eV": {"r²SCAN": 0.11, "HSE06": 0.36, "DD-PBE0": 0.36, "HISS": 0.62, "HSE06, relaxed": 0.29}, "stablest_of_these_charges_at_the_conduction_edge,_before_any_hop": {"r²SCAN": "−2", "HSE06": "−2", "DD-PBE0": "−2", "HISS": "−2", "HSE06, relaxed": "−2"}, "those_methods_agree_on_it": true, "notes": ["At charge −2, the film doesn't go back once the defect is undone, but in r²SCAN stays 0.24 eV over where it began."], "note_on_the_runs": "A run of rough relaxations has up to four, with the time of all and the steps of the longest.", "run_times": ["rough r²SCAN relaxations of a search, in our DFT code, 8 runs (162 to 164 atoms): 49 to 3,472 s each on 8 vCPUs (AMD EPYC, Intel Xeon).", "rough r²SCAN relaxations of a search, in our DFT code, 29 runs (162 to 164 atoms): 79 to 1,248 s each on 4 vCPUs (AMD EPYC, Intel Xeon).", "relaxations with a learned potential, and not DFT, 2 runs (164 atoms): 6 s each on one shared H100.", "r²SCAN relaxation and single point, in our DFT code (164 atoms): 674 s on 16 vCPUs (Intel Xeon).", "single points in HSE06, DD-PBE0, HISS, with the search for lower states, in our DFT code, 3 runs (164 atoms): 52 to 155 s each on one H100.", "HSE06 relaxation and single point, in our DFT code, 3 runs (164 atoms): 27 to 88 s each on one H100.", "r²SCAN force constants by finite differences, in our DFT code, 4 runs (162 to 164 atoms): 187 to 846 s each on 8 vCPUs (AMD EPYC, Intel Xeon).", "r²SCAN relaxation and single point, in our DFT code, 4 runs (162 to 164 atoms): 201 to 1,876 s each on 8 vCPUs (AMD EPYC, Intel Xeon).", "the molecule O₂ in each method, in our DFT code (2 atoms): 44 s on one H200.", "single points in HSE06, DD-PBE0, HISS, with the search for lower states, in our DFT code (162 atoms): 38 s on one H200.", "HSE06 relaxation and single point, in our DFT code (162 atoms): 18 s on one H200.", "single points in r²SCAN, HSE06, DD-PBE0, HISS, with the search for lower states, in our DFT code (162 atoms): 113 s on one H200.", "single points in HSE06, with the search for lower states, in our DFT code (162 atoms): 34 s on one H200."]}